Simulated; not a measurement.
{"formula": "ZrTi2N4", "space_group": "Cmcm", "property": "Seebeck coefficient against doping and temperature", "of": {"carriers": "electrons"}, "method": {"name": "Boltzmann equation at a constant relaxation time, on r²SCAN's bands with spin–orbit coupling", "program": "The DFT code and BoltzTraP2 26.3.1", "known_error": "In our tests on six undoped semimetals at 300 K, it had the wrong sign in four, and missed the measured coefficients by 9 to 177 μV/K. In later tests with the DFT code on ScAs and WSi₂, whose bands overlap by over 1 eV, it had the right signs, and missed their small coefficients by up to 7 μV/K. Our only test on a doped crystal whose bands overlap by over 0.1 eV in r²SCAN was Cu₃SbSe₄, which is really a semiconductor, and there it missed measured coefficients by up to 340 μV/K. Our checks add no k-points between the lines that a note describes, so a value can occasionally be off by several times what they show, above all where many bands cross near an edge, as in a supercell."}, "notes": ["Each mass is that of one parabolic band with as many electrons and the same conductivity or Seebeck coefficient. Those are of the electrons alone, and count the undoped crystal's own among them.", "The values without an axis are for grains of all orientations side by side.", "While one sign of carrier conducts, the coefficient depends on how the relaxation time changes with energy, and not on its length. The second set of values has scattering in proportion to the density of states, which in doped crystals missed measurements by more, nearly always falling short, and sometimes had the wrong sign. Among undoped semimetals it had the measured sign in CoSi, NbP, NbAs, TaAs and ScAs, but on r²SCAN's bands not in Fe₂VAl.", "Doping only moves the Fermi level in the static crystal's bands, which is crude at 10²¹ per cm³. Phonon drag and polarons are left out, and whether the crystal can be so doped or so heated isn't calculated."], "caution": "Some of these results are doubtful; see the notes after them.", "structure": {"cell": {"a": 2.979, "b": 9.775, "c": 9.973}, "sites": [["Zr", "4c", 0, 0.1143, 0.25], ["Ti", "8f", 0, 0.3679, 0.0696], ["N", "4a", 0, 0, 0], ["N", "4c", 0, 0.4573, 0.25], ["N", "8f", 0, 0.2681, 0.6177]], "relaxed_in": "r²SCAN", "starting_structure": "a calculated one from the Alexandria database"}, "values": {"net_doping_per_cm3": [1e+18, 1e+19, 1e+20, 1e+21], "seebeck_coefficient_microvolt_per_K": {"300 K": [2, 2, 1, -16], "600 K": [3, 3, 1, -28], "900 K": [5, 4, 0, -38]}, "seebeck_coefficient_with_scattering_by_density_of_states_microvolt_per_K": {"300 K": [-6, -6, -8, -21], "600 K": [-19, -19, -22, -29], "900 K": [-29, -29, -31, -34]}, "seebeck_coefficient_by_axis_microvolt_per_K": {"a": {"300 K": [-20, -20, -21, -24], "600 K": [-35, -35, -38, -46], "900 K": [-42, -43, -47, -67]}, "b": {"300 K": [-3, -3, -5, -17], "600 K": [-2, -3, -6, -30], "900 K": [5, 5, -1, -35]}, "c": {"300 K": [20, 20, 21, 1], "600 K": [33, 33, 34, 6], "900 K": [41, 41, 41, 11]}}, "conductivity_over_relaxation_time_1e18_per_ohm_m_s": {"300 K": [33, 33, 33, 38], "600 K": [34, 34, 34, 40], "900 K": [36, 36, 36, 42]}, "conductivity_over_relaxation_time_by_axis_1e18_per_ohm_m_s": {"a": {"300 K": [30, 30, 32, 56], "600 K": [32, 33, 34, 58], "900 K": [37, 37, 38, 61]}, "b": {"300 K": [21, 21, 22, 29], "600 K": [23, 23, 23, 30], "900 K": [25, 25, 25, 31]}, "c": {"300 K": [47, 46, 44, 30], "600 K": [46, 46, 44, 32], "900 K": [46, 46, 45, 35]}}, "undoped_seebeck_coefficient_microvolt_per_K": {"300 K": 2, "600 K": 4, "900 K": 5}, "undoped_seebeck_coefficient_with_scattering_by_density_of_states_microvolt_per_K": {"300 K": -6, "600 K": -19, "900 K": -29}, "undoped_seebeck_coefficient_by_axis_microvolt_per_K": {"a": {"300 K": -20, "600 K": -35, "900 K": -42}, "b": {"300 K": -3, "600 K": -2, "900 K": 5}, "c": {"300 K": 20, "600 K": 33, "900 K": 41}}, "undoped_conductivity_over_relaxation_time_1e18_per_ohm_m_s": {"300 K": 33, "600 K": 34, "900 K": 36}, "undoped_conductivity_over_relaxation_time_by_axis_1e18_per_ohm_m_s": {"a": {"300 K": 30, "600 K": 32, "900 K": 37}, "b": {"300 K": 21, "600 K": 23, "900 K": 25}, "c": {"300 K": 47, "600 K": 46, "900 K": 46}}, "undoped_carriers_of_each_sign_per_cm3": {"300 K": 4.2e+20, "600 K": 4.5e+20, "900 K": 5.1e+20}, "fermi_level_above_the_conduction_band_bottom_eV": {"300 K": [0.26, 0.27, 0.28, 0.46], "600 K": [0.27, 0.27, 0.29, 0.46], "900 K": [0.28, 0.28, 0.29, 0.46]}, "conductivity_mass_in_electron_masses": {"300 K": [0.62, 0.62, 0.63, 0.76], "600 K": [0.65, 0.65, 0.66, 0.77], "900 K": [0.68, 0.68, 0.69, 0.79]}, "seebeck_mass_in_electron_masses": {"300 K": [0.64, 0.64, 0.63, 0.68], "600 K": [0.65, 0.65, 0.65, 0.71], "900 K": [0.68, 0.68, 0.68, 0.74]}, "highest_power_factor_over_relaxation_time_1e10_W_per_m_K2_s": {"300 K": 0.95, "600 K": 3.2, "900 K": 6.0}, "doping_at_that_power_factor_per_cm3": {"300 K": 1e+21, "600 K": 1e+21, "900 K": 1e+21}, "seebeck_coefficient_at_that_power_factor_microvolt_per_K": {"300 K": -16, "600 K": -28, "900 K": -38}, "overlap_of_these_bands_eV": 0.47}, "ground_state": {"method": "r²SCAN", "program": "dft", "energy_above_hull_meV_per_atom": 12, "magnetic_order": "none"}, "notes_on_the_results": {"notes": ["The undoped crystal's own electrons and holes change the coefficient by 10 μV/K or more up to 10²⁰ per cm³ at 300 K, up to 10²¹ at 600 K and up to 10²¹ at 900 K, and the second set's often at heavier doping and lower temperature too. Those values, of which some even have their sign reversed, hang on the overlap, and on giving electrons and holes the same relaxation time. r²SCAN can close a real gap. HSE06 gives these bands no gap.", "The bands have an overlap of 0.47 eV, against an overlap of 0.47 eV without spin–orbit coupling. A narrow gap or an overlap can change much with the method, and these results with it.", "Within 0.3 eV of their bottom, the conduction bands have minima at a point near k = (0, 0.74, 0) (2 valleys). Here k is in the reciprocal axes of the conventional cell. Valleys with a barrier of under 15 meV between them count as one. Where two bands cross, the interpolation can make the crossing look like a valley.", "The sums count the calculated bands' states within 1.2 eV of the band edges, with BoltzTraP2's limit on the Fermi function's argument (fd._FD_XMAX) set to 60. For the second set, our script finds the mean squared velocity at each energy in bins of 0.005 meV, on up to eight randomly shifted k-meshes.", "BoltzTraP2 interpolated the bands from 1,414 k-points that symmetry leaves distinct, and misses further points near the edges by about 1 meV. The crystal's lattice planes lie up to 10.0 Å apart, so each k-point near a band edge was put on a line of 12 across the zone, at right angles to those planes. As a check, the sums were repeated with lines of half as many, and with a Fourier series that is smoother from one line to the next, and on a coarser mesh of the interpolated bands, each time with other random shifts. That changes the given tables of Seebeck coefficients and conductivities by 4% or less, with a coefficient's size taken as at least 86 μV/K and at most 500.", "If the real crystal has a gap, even HSE06 may leave it too narrow or closed, since the structure was relaxed without one, which can move the bonds that set it.", "The undoped values hang on the overlap, and the coefficient above all on the assumption that electrons and holes have the same relaxation time. At 300, 600 and 900 K the two sets disagree even in its sign, so the bands alone don't settle it.", "The highest power factor is sought among the dopings of 10¹⁷ to 10²¹ per cm³ that give the coefficient the carriers' own sign, and leave the Fermi level within 0.5 eV of the overlap. At 300, 600 and 900 K it is still rising at one of those limits. At 300, 600 and 900 K its coefficient is under 100 μV/K in size, so the carriers' own conduction of heat would leave a poor thermoelectric.", "The remaining notes are on the crystal's structure and ground state.", "The ground state's bands, in r²SCAN, touch or overlap only slightly, and that functional can close a real gap."]}, "run_times": {"this_property": ["r²SCAN+SOC single point with band energies, 4 runs (14 atoms, 450 k-points): from 46 s (bands at 68 k-points) to 2.8 min (bands at 200 k-points) on 16 vCPUs (Intel Xeon), summing to 6.2 min.", "r²SCAN+SOC single point with band energies, 4 runs (14 atoms, 450 k-points): from 48 s to 98 s (both of those: bands at 209 k-points) on 16 vCPUs (Intel Xeon), summing to 4.4 min.", "BoltzTraP2, band interpolation and Boltzmann transport, 4 runs (14 atoms, 9 bands): from 43 s to 2.0 min (both of those: 1,414 irreducible k-points) on 4 vCPUs (AMD EPYC), summing to 5.8 min.", "BoltzTraP2, band interpolation and search for valleys (14 atoms, 9 bands, 582 irreducible k-points): 21 s on 4 vCPUs (AMD EPYC).", "Together these used 3.2 vCPU-hours."]}}